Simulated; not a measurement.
{"formula": "LaRu2GeC", "space_group": "Cmcm", "property": "optical response and colour of a metal", "method": {"name": "r²SCAN", "program": "dft", "known_error": "In our tests on 21 metals, its reflectance near 633 nm missed the measured one by 4 percentage points in the median, but by 19 to 28 in copper, TiN and AuAl₂, and in an earlier test by 38 in VN."}, "notes": ["The spectrum is that of independent particles, without local fields or spin–orbit coupling. The free electrons' damping isn't calculated, but taken as 0.1 eV. The transitions between bands are smeared by 0.1 eV, and their lifetimes, which would smooth peaks and dips, are left out.", "A reflectance is a flat surface's at normal incidence, and the colour is that of its mirror reflection in daylight. They and ε are means over polarisations. The film is free-standing and has that mean ε, and the sunlight is AM1.5G. The sphere is far smaller than the wavelength, and a value for a range is a mean over photon energy. The dip is the lowest clear local minimum from 390 to 750 nm, and its place is only rough.", "r²SCAN misplaces the f levels of La, so the transitions from or to them are unreliable.", "The lowest plasmon is taken as the first energy at which ε₁ rises through zero with an ε₂ under 2, or under 5 if that zero is sharp. The strongest peak of energy loss can lie far higher. Over 8 eV ε₁ often grazes zero, so the plasmon can be many eV wide, and another zero could have counted. Its energy hasn't been tested against measurement."], "values": {"unscreened_plasma_energy_of_free_electrons_eV": 3.33, "least_unscreened_plasma_energy_over_polarisations_eV": 2.62, "polarisation_of_plasmon_and_onset": "along c", "lowest_plasmon_eV": 9.37, "interband_onset_eV": null, "reflectance_percent": {"450 nm": 47, "550 nm": 45, "633 nm": 49, "650 nm": 50}, "permittivity_at_633_nm": {"ε1": 2.0, "ε2": 18}, "dip_in_reflectance": {"wavelength_nm": 550, "reflectance_percent": 45}, "interband_ε2": {"0.5 eV": 52, "0.75 eV": 30, "1 eV": 25, "1.25 eV": 26, "1.5 eV": 20, "2 eV": 17, "3 eV": 16, "5 eV": 7.9}, "colour_CIELAB": {"L*": 74, "a*": 2, "b*": -1, "C*": 3}, "sunlight_absorbed_by_an_opaque_piece_percent": 47, "daylight_through_a_10_nm_film_percent": 28, "width_of_hyperbolic_range_eV": 0.0, "absorption_of_a_small_sphere_in_water_um2_per_um3": {"400 to 700 nm": 14, "700 to 1350 nm": 6.3}, "mean_interband_ε2_from_800_to_2500_nm": 28}, "structure": {"cell": {"a": 4.073, "b": 11.162, "c": 7.315}, "sites": [["La", "4c", 0, 0.4482, 0.25], ["Ru", "8f", 0, 0.1623, 0.0589], ["Ge", "4c", 0, 0.7287, 0.25], ["C", "4a", 0, 0, 0]], "relaxed_in": "r²SCAN", "starting_structure": "a calculated one from the Alexandria database"}, "ground_state": {"method": "r²SCAN", "program": "dft", "energy_above_hull_meV_per_atom": 0, "magnetic_order": "none"}, "notes_on_the_results": {"notes": ["The free electrons' plasma energy is 3.33 eV (3.2 along a, 2.6 along b and 4.0 along c). The plasmon is given for light polarised along c, where the crystal conducts best. That polarisation's ε₁ first rises through zero at 1.47 eV, but with an ε₂ of 14 that is too damped to count as a plasmon. The lowest zero that is sharp, or has little loss, is the plasmon at 9.37 eV.", "For light polarised along c, the ε₂ of the transitions between bands is already over 1 at 0.3 eV, the lowest energy that is looked at, so no onset is given. A clear window, in which it stays under 1 just above the plasmon, is looked for only where the plasmon lies under 5 eV.", "At 633 nm, by axis, ε is 2.1 + 19i along a, 0.39 + 24i along b and 3.7 + 12i along c. Depending on the polarisation, it reflects 51% along a, 56% along b and 40% along c, a contrast of 16 points.", "The absorption of a small sphere of it in water has no strong, clear peak between 0.5 and 5 eV, but rises to 48 μm² per μm³ by 5 eV. The sphere's plasmon needs ε₁ near −3.5 and a small ε₂.", "From 5.30 eV to 8 eV, the highest that is looked at, ε₁ is negative for one polarisation and positive for another, and that is the widest of several such stretches. But to count as hyperbolic it has to be larger in size than ε₂ in both, and no such range is 0.05 eV wide. Within that stretch it comes nearest at 7.24 eV, where ε is 1.2 + 5.5i along a, −1.1 + 6.9i along b and −1.6 + 6.3i along c."]}, "run_times": {"this_property": ["r²SCAN single point with independent-particle optics (10 atoms, 384 k-points, 156 bands, k·p interpolation between the k-points): 2.5 min on 4 vCPUs (AMD EPYC)."]}}